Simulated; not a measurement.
{"formula": "SrZn2Al6", "space_group": "P4/mmm", "property": "plasma frequency and Fermi velocity", "method": {"name": "r²SCAN", "program": "The DFT code and BoltzTraP2 26.3.1", "known_error": "In our tests on 28 metals, its plasma frequencies missed the measured ones by 13% in the median and were mostly too high, most of all in the magnets Fe and FeSn, at 1.7 and 2.6 times the measured."}, "notes": ["BoltzTraP2 interpolated the bands from 1904 irreducible k-points. The sums over the Fermi surface are at 300 K, without spin–orbit coupling. The plasma frequency is Drude's, unscreened. All electrons are taken to have one mean free path λ, which isn't calculated. Correlations that make electrons heavier are left out."], "structure": {"cell": {"a": 4.108, "c": 9.833}, "sites": [["Sr", "1a", 0, 0, 0], ["Zn", "2h", 0.5, 0.5, 0.1325], ["Al", "1b", 0, 0, 0.5], ["Al", "1d", 0.5, 0.5, 0.5], ["Al", "4i", 0, 0.5, 0.2992]], "relaxed_in": "r²SCAN", "starting_structure": "a calculated one from the Alexandria database"}, "values": {"plasma_frequency_eV": 6.6, "rms_fermi_velocity_1e5_m_per_s": 8.64, "resistivity_times_mean_free_path_1e-16_ohm_m2": 10.6, "lowest_plasma_frequency_eV": 4.37, "highest_plasma_frequency_eV": 7.47, "resistivity_times_mean_free_path_along_best_axis_1e-16_ohm_m2": 8.42, "resistivity_times_mean_free_path_along_worst_axis_1e-16_ohm_m2": 22.4}, "ground_state": {"method": "r²SCAN", "program": "dft", "energy_above_hull_meV_per_atom": 63, "magnetic_order": "none"}, "notes_on_the_results": {"notes": ["The plasma frequency is 7.47 eV in the ab plane and 4.37 along c, with a root mean square of 6.60. On their own k-mesh, these sums have 0.41 states per eV and atom at the Fermi level.", "The resistivity times λ is 8.42 × 10⁻¹⁶ Ω m² in the ab plane and 22.4 along c, with a harmonic mean of 10.6."]}, "run_times": {"this_property": ["r²SCAN single point with band energies (9 atoms, 256 k-points, bands at 56 k-points): 12 s on 4 vCPUs (AMD EPYC).", "r²SCAN single point with band energies, 8 runs (9 atoms, 256 k-points): from 5 s (bands at 320 k-points) to 20 s (bands at 1,904 k-points) on 16 vCPUs (AMD EPYC), summing to 75 s.", "BoltzTraP2, band interpolation and Boltzmann transport, 5 runs (9 atoms, 7 bands): from 12 s (56 irreducible k-points) to 38 s (1,904 irreducible k-points) on 4 vCPUs (AMD EPYC), summing to 1.7 min.", "Together these used 28 vCPU-minutes."]}}